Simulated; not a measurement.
{"formula": "HfP2S6", "space_group": "Fdd2", "property": "phonon spectrum", "method": {"name": "harmonic phonons by finite displacements in r²SCAN+rVV10", "program": "The DFT code for the forces and phonopy 4.13 for the interpolation, with our own scripts for the force constants and sums", "known_error": "In our tests of r²SCAN on insulators without moments, the highest optical frequency at Γ, without any longitudinal shift, was typically 1.3% from the measured one (91 crystals) and the entropy at 298 K 1.2% (62), with nine in ten within about 6 and 4%, but one soft polar mode was 30% too low."}, "notes": ["The force constants are from frozen waves at 5 distinct wavevectors, on a superlattice that is at least 13 Å across.", "The LO–TO splitting is from Born charges and ε∞ found by perturbation theory with r²SCAN.", "The sums over the modes are given whether or not the crystal survives to each temperature, and leave out anharmonicity and thermal expansion.", "An instability between the calculated wavevectors could be missed, as could a weak one to a uniform strain.", "The Debye temperature is that of a Debye spectrum with the same mean frequency, and can lie far from the usual one, which rests on the sound waves.", "Wavevectors q are in the reciprocal axes of the conventional cell. After ≡ comes the shortest equivalent one.", "The values leave out spin–orbit coupling.", "The remaining notes are on the crystal's structure and ground state.", "The gap in r²SCAN+rVV10 is typically 20 to 30% too narrow, by our tests."], "caution": "Some of these results are doubtful; see the notes after them.", "values": {"has_imaginary_modes": null, "highest_frequency_cm-1": 620, "optical_frequencies_at_gamma_cm-1": [29, 45, 66, 76, 81, 86, 88, 90, 111, 115, 117, 129, 132, 140, 140, 148, 153, 187, 191, 198, 209, 211, 213, 225, 225, 256, 264, 270, 275, 282, 295, 296, 302, 311, 311, 320, 334, 391, 395, 448, 448, 554, 564, 571, 572, 580, 596, 596, 601, 601, 620], "frequencies_at_zone_boundary_cm-1": {"q = (0, 0, 1)": [6, 6, 37, 37, 60, 60, 70, 70, 86, 86, 97, 97, 114, 114, 135, 135, 145, 145, 150, 150, 190, 190, 204, 204, 212, 212, 224, 224, 267, 267, 271, 271, 296, 296, 302, 302, 312, 312, 328, 328, 395, 395, 448, 448, 562, 562, 572, 572, 593, 593, 601, 601, 620, 620], "q = (1/2, 1/2, 1/2)": [15, 32, 47, 47, 58, 67, 75, 80, 88, 94, 101, 105, 115, 118, 119, 126, 128, 138, 154, 158, 178, 187, 200, 206, 214, 220, 227, 233, 255, 267, 267, 271, 281, 293, 298, 312, 314, 317, 326, 337, 393, 394, 450, 452, 555, 560, 576, 578, 588, 592, 599, 603, 606, 609], "q = (1, 0, 0) ≡ (0, 1, 1)": [23, 23, 46, 46, 56, 56, 75, 75, 93, 93, 106, 106, 119, 119, 123, 123, 136, 136, 155, 155, 178, 178, 205, 205, 222, 222, 230, 230, 256, 256, 268, 268, 281, 281, 312, 312, 317, 317, 334, 334, 395, 395, 451, 451, 559, 559, 572, 572, 593, 593, 603, 603, 610, 610], "q = (0, 1, 0)": [37, 37, 52, 52, 57, 57, 74, 74, 85, 85, 106, 106, 119, 119, 122, 122, 137, 137, 155, 155, 178, 178, 205, 205, 221, 221, 230, 230, 257, 257, 269, 269, 280, 280, 311, 311, 317, 317, 334, 334, 395, 395, 451, 451, 557, 557, 576, 576, 592, 592, 603, 603, 609, 609]}, "dispersion_cm-1": {"(ζ, 0, 0)": {"ζ = 0": [0, 0, 0, 29, 45, 66, 77, 83, 86, 88, 90, 113, 115, 117, 129, 132, 140, 140, 148, 154, 187, 191, 198, 209, 211, 214, 225, 228, 256, 265, 270, 275, 282, 295, 302, 305, 311, 320, 322, 334, 391, 395, 448, 451, 554, 564, 571, 574, 580, 596, 596, 601, 604, 620], "ζ = 1/2*": [11, 34, 37, 53, 66, 69, 74, 83, 84, 91, 97, 111, 112, 114, 122, 125, 132, 135, 154, 158, 182, 183, 198, 206, 218, 219, 228, 232, 255, 265, 266, 272, 278, 289, 309, 311, 314, 316, 325, 336, 393, 393, 450, 451, 554, 562, 574, 576, 585, 595, 597, 606, 606, 608], "ζ = 1": [23, 23, 46, 46, 56, 56, 75, 75, 93, 93, 106, 106, 119, 119, 123, 123, 136, 136, 155, 155, 178, 178, 205, 205, 222, 222, 230, 230, 256, 256, 268, 268, 281, 281, 312, 312, 317, 317, 334, 334, 395, 395, 451, 451, 559, 559, 572, 572, 593, 593, 603, 603, 610, 610]}, "(0, ζ, 0)": {"ζ = 0": [0, 0, 0, 29, 45, 66, 76, 81, 86, 88, 90, 111, 115, 124, 129, 132, 140, 140, 148, 153, 187, 191, 198, 209, 211, 213, 225, 228, 256, 264, 274, 275, 282, 296, 302, 308, 311, 320, 329, 334, 391, 395, 448, 452, 554, 564, 572, 580, 580, 596, 596, 601, 606, 620], "ζ = 1/2*": [20, 26, 37, 53, 58, 62, 67, 79, 79, 85, 100, 101, 115, 120, 129, 133, 137, 139, 151, 156, 182, 183, 202, 206, 216, 218, 226, 228, 256, 261, 271, 273, 282, 285, 309, 311, 317, 321, 323, 338, 393, 395, 450, 451, 555, 561, 574, 578, 584, 597, 599, 602, 607, 615], "ζ = 1": [37, 37, 52, 52, 57, 57, 74, 74, 85, 85, 106, 106, 119, 119, 122, 122, 137, 137, 155, 155, 178, 178, 205, 205, 221, 221, 230, 230, 257, 257, 269, 269, 280, 280, 311, 311, 317, 317, 334, 334, 395, 395, 451, 451, 557, 557, 576, 576, 592, 592, 603, 603, 609, 609]}, "(0, 0, ζ)": {"ζ = 0": [0, 0, 0, 29, 45, 66, 76, 81, 86, 88, 90, 111, 115, 117, 129, 132, 140, 148, 150, 153, 190, 191, 198, 209, 211, 213, 225, 225, 264, 268, 270, 275, 295, 296, 302, 304, 311, 311, 320, 334, 395, 396, 448, 448, 560, 564, 571, 572, 590, 596, 601, 601, 619, 620], "ζ = 1/2*": [6, 7, 30, 33, 42, 67, 74, 80, 83, 88, 92, 106, 112, 116, 133, 135, 141, 149, 149, 152, 190, 191, 200, 208, 211, 213, 224, 225, 265, 268, 269, 274, 295, 296, 302, 303, 311, 311, 323, 332, 395, 396, 448, 448, 561, 563, 572, 572, 591, 595, 601, 601, 619, 620], "ζ = 1": [6, 6, 37, 37, 60, 60, 70, 70, 86, 86, 97, 97, 114, 114, 135, 135, 145, 145, 150, 150, 190, 190, 204, 204, 212, 212, 224, 224, 267, 267, 271, 271, 296, 296, 302, 302, 312, 312, 328, 328, 395, 395, 448, 448, 562, 562, 572, 572, 593, 593, 601, 601, 620, 620]}}, "density_of_states": {"bin_width_cm-1": 40, "percent_of_modes": [5, 10, 11, 11, 4, 11, 8, 11, 4, 4, 0, 4, 0, 2, 10, 6]}, "mean_frequency_cm-1": 271, "mean_frequency_by_element_cm-1": {"Hf": 111, "P": 412, "S": 250}, "debye_temperature_of_the_mean_frequency_K": 520, "widest_gap_cm-1": 102, "branch_groups": [{"branches": 20, "range_cm-1": [0, 158], "kinetic_energy_percent": {"S": 66, "Hf": 24, "P": 10}}, {"branches": 2, "range_cm-1": [178, 191], "kinetic_energy_percent": {"S": 71, "P": 25}}, {"branches": 6, "range_cm-1": [197, 233], "kinetic_energy_percent": {"S": 70, "P": 22}}, {"branches": 12, "range_cm-1": [254, 338], "kinetic_energy_percent": {"S": 87}}, {"branches": 2, "range_cm-1": [391, 396], "kinetic_energy_percent": {"S": 83, "P": 17}}, {"branches": 2, "range_cm-1": [448, 452], "kinetic_energy_percent": {"S": 78, "P": 22}}, {"branches": 2, "range_cm-1": [554, 564], "kinetic_energy_percent": {"P": 74, "S": 26}}, {"branches": 8, "range_cm-1": [571, 620], "kinetic_energy_percent": {"P": 62, "S": 38}}], "zero_point_energy_meV_per_atom": 50.4, "vibrational_free_energy_meV_per_atom": {"50 K": 50, "100 K": 46, "200 K": 30, "298 K": 6, "600 K": -108, "1000 K": -317}, "vibrational_entropy_J_per_K_mol_atoms": {"50 K": 4.0, "100 K": 9.8, "200 K": 20.0, "298 K": 27.8, "600 K": 43.6, "1000 K": 55.9}, "isochoric_heat_capacity_J_per_K_mol_atoms": {"50 K": 5.8, "100 K": 11.4, "200 K": 17.9, "298 K": 20.9, "600 K": 23.8, "1000 K": 24.5}, "isochoric_specific_heat_at_298_K_J_per_g_K": 0.435, "mean_on_site_force_constant_N_per_m": {"Hf": 212, "P": 385, "S": 164}, "rms_displacement_along_one_axis_at_298_K_Å": null, "rms_displacement_along_one_axis_at_0_K_Å": null, "rms_displacement_by_axis_at_298_K_Å": null}, "structure": {"cell": {"a": 7.678, "b": 11.352, "c": 21.563}, "sites": [["Hf", "8a", 0, 0, 0], ["P", "16b", 0.1121, 0.0615, 0.1615], ["S", "16b", 0.0137, 0.2226, 0.9858], ["S", "16b", 0.0091, 0.2254, 0.1694], ["S", "16b", 0.012, 0.2726, 0.331]], "relaxed_in": "r²SCAN+rVV10", "starting_structure": "a calculated one from the Materials Project"}, "ground_state": {"method": "r²SCAN+rVV10", "program": "dft", "energy_above_hull_meV_per_atom": 0, "magnetic_order": "none"}, "notes_on_the_results": {"notes": ["No mode is imaginary at the wavevectors that were calculated. Between them the interpolation dips to 9i cm⁻¹ in a few modes, which is probably its own error. Calculated directly at q = (1/4, 0, 0), where it gave 7i, the lowest mode is 4 cm⁻¹.", "The mode of 6 cm⁻¹ at the zone-boundary point q = (0, 0, 1) is within the calculation's noise of zero, and so might be imaginary.", "The optical frequencies at Γ are without the shift of the longitudinal modes, which takes none above the highest.", "The zone's boundary is listed only where a wave doubles the cell. The softest mode there has 50% of its kinetic energy on S, 38% on Hf and 12% on P. S moves furthest.", "The displacements are unsettled and may be far off, and the sums at 50 to 200 K are less sure than the rest, since they rest on the longest waves, which the interpolation makes too soft.", "The dispersion's lines are in the reciprocal axes of the conventional cell, and run from Γ up to the wave that doubles the primitive cell. A point with * is interpolated, which is least sure for the lowest branches, and can make a real mode imaginary. At ζ = 0 the longitudinal modes have their shift for that direction. Here the interpolation may well make the lowest modes too soft."]}, "run_times": {"this_property": ["r²SCAN+rVV10 single point, 70 runs: from 23 s (18 atoms, 4×4×4 k-mesh) to 5.6 min (36 atoms, 32 k-points) on 4 vCPUs, summing to 2.1 h.", "r²SCAN+rVV10 single point, 57 runs: from 10 s (18 atoms, 4×4×4 k-mesh) to 4.6 min (144 atoms, 9 k-points) on 16 vCPUs, summing to 56 min.", "r²SCAN+rVV10 single point, 13 runs: from 3 s (36 atoms, 32 k-points) to 6 s (144 atoms, 9 k-points) on one H100 GPU, summing to 48 s.", "r²SCAN DFPT permittivity and Born charges with their ground state (18 atoms, 32 k-points, further k-points of its own for the field's response): 76 s on 4 vCPUs (Intel Xeon Platinum 8488C).", "phonopy, phonon spectrum and thermal properties from given force constants (18 atoms): 4 s on 4 vCPUs (AMD EPYC).", "phonopy, phonon density of states from given force constants (18 atoms): 3 s on 4 vCPUs (AMD EPYC).", "phonopy, phonon dispersion from given force constants (18 atoms): 2 s on 4 vCPUs (Intel Xeon).", "Together these used 24 vCPU-hours and 48 s of an H100."]}}